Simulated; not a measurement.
{"formula": "Ru2Ge3", "space_group": "P-4c2", "property": "surface energy and band edges", "of": {"face": "(1 0 2)", "terminations": ["Ge, with Ge at 0.33 Å and Ge at 1.03 Å beneath it as cut", "Ge, with Ge at 0.54 Å and 2 Ru at 1.18 Å beneath it as cut"]}, "method": {"name": "r²SCAN on a slab, with HSE06 for the band edges that are marked so", "program": "dft", "known_error": "In our tests on ten faces, ionisation energies were on average 0.4 eV off in HSE06 and 0.8 in r²SCAN, and up to 1.1 and 1.7 too low (MgO), and seven faces' affinities 0.3 and 0.4 eV off on average, and up to 0.9 and 1.2; the surface energy is untested."}, "notes": ["The band edges given are the crystal's own.", "Broken Ge–Ge bonds may be left dangling, and a face that rebonds can have a far lower energy and other band edges.", "The surface stress is rough: in our test on one face of a metal, it went from 0.8 to 1.9 N/m with the mesh and the thickness.", "The slab's two sides differ, so its energy and stress are their means, and any pair of numbers is in the order of the terminations.", "The slab is bare and stoichiometric. A learned potential (PET-OMat) chose its cut and starting positions, from which r²SCAN relaxed it, with its middle held. A reconstruction may have been missed.", "The remaining notes are on the crystal's structure and ground state.", "A real form can lie above another if it is made at high pressure or temperature. DFT can also misrank two forms, as r²SCAN puts rutile above anatase, and hcp Co above bcc.", "In an intermetallic compound, boride, carbide or silicide of a transition metal, the gap in r²SCAN can be too wide as well as too narrow."], "caution": "Some of these results are doubtful; see the notes after them.", "structure": {"cell": {"a": 5.736, "c": 9.278}, "sites": [["Ru", "2a", 0, 0, 0.25], ["Ru", "2d", 0.5, 0.5, 0], ["Ru", "4i", 0, 0.5, 0.1233], ["Ge", "4e", 0.3265, 0.3265, 0.25], ["Ge", "8j", 0.1517, 0.2823, 0.9143]], "relaxed_in": "r²SCAN", "starting_structure": "a calculated one from the Materials Project", "slab": {"atoms": 100, "thickness_A": 18.0, "surface_cell": {"a": 5.74, "b": 14.75, "gamma": 90.0}}}, "values": {"mean_surface_energy_J_per_m2": 1.55, "ionisation_energy_eV": [4.42, 4.29], "electron_affinity_eV": [3.96, 3.83], "ionisation_energy_hse06_eV": [4.4, 4.16], "electron_affinity_hse06_eV": [3.62, 3.38], "work_function_eV": [4.66, 4.52], "mean_tensile_surface_stress_averaged_over_directions_N_per_m": 1.2, "outer_atoms_move_out_from_slab_middle_A": [{"Ge": -0.26}, {"Ge": -0.46}]}, "ground_state": {"method": "r²SCAN", "program": "dft", "energy_above_hull_meV_per_atom": 6, "magnetic_order": "none"}, "notes_on_the_results": {"notes": ["The slab has no gap, because its faces have states of their own or charge passes between them. Moments or a larger reconstruction could open a gap and lower the energy.", "In the slab's middle the Fermi level lies 0.2 eV under the crystal's gap. In a thick crystal, charge would pass between the face and the inside and bend the bands, so the ionisation energy and the affinity may be too low by about as much.", "The band edges in HSE06 rest on its gap for the crystal, of 0.78 eV. In our tests on eight semiconductors of Ru or Ir, HSE06's gaps were 0.3 eV wider than measured on average, and r²SCAN's were the nearer in six.", "HSE06 was run on a mesh that is coarse for a slab with no gap, so its band edges are less sure.", "The cut breaks 21.3 Ru–Ge (2.39 to 3.10 Å) and 2.4 Ge–Ge (2.81 Å) bonds per nm², besides 4.7 Ru–Ru (3.09 to 3.10 Å) contacts, for the two new faces together.", "Another cut of this face gives 1.57 J/m², as the mean of its two sides.", "The remaining notes are on the crystal's structure and ground state.", "The crystal lies 6 meV per atom above another structure of this formula, one from the Materials Project in space group Pbcn."]}, "run_times": {"this_property": ["The learned potential PET-OMat, first guess at the structure, which DFT may not use (20 atoms): 8 s on 4 vCPUs (Intel Xeon).", "The learned potential PET-OMat, screening and relaxations of candidate slabs, 4 runs: from 91 s (at most 128 atoms, 1 face) to 5.9 min (at most 128 atoms, 13 faces) on 16 vCPUs (AMD EPYC), summing to 11 min.", "r²SCAN single point, 36 runs: from 23 s (80 atoms, 4 k-points, cell with vacuum) to 16 min (120 atoms, 25 k-points, cell with vacuum) on 16 vCPUs, summing to 2.2 h.", "r²SCAN single point, 5 runs: from 15 s (20 atoms, 100 k-points) to 16 min (60 atoms, 40 k-points, cell with vacuum) on 4 vCPUs (Intel Xeon), summing to 23 min.", "r²SCAN relaxation in a fixed cell (60 atoms, 8 k-points, cell with vacuum, 7 steps): 5.0 min on 4 vCPUs (Intel Xeon 6975P-C).", "r²SCAN relaxation in a fixed cell, 20 runs (cell with vacuum): from 32 s (40 atoms, 12 k-points, 7 steps) to 15 min (120 atoms, 16 k-points, 7 steps) on 16 vCPUs, summing to 81 min.", "HSE06 single point with band energies (20 atoms, 75 k-points, bands at 2 k-points): 2.0 min on 16 vCPUs (Intel Xeon).", "r²SCAN single point with band energies, 2 runs (20 atoms, bands at 1 k-point): 48 s (75 k-points) and 54 s (64 k-points) on 4 vCPUs (Intel Xeon).", "r²SCAN single point with band energies (120 atoms, 49 k-points, bands at 16 k-points, cell with vacuum): 8.0 min on 16 vCPUs (Intel Xeon).", "HSE06 single point, 7 runs (cell with vacuum): from 6.1 min (40 atoms, 12 k-points) to 33 min (60 atoms, 8 k-points) on 16 vCPUs, summing to 1.7 h.", "Together these used 92 vCPU-hours.", "These runs were for 7 cuts of its faces together."]}}